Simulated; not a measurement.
{"formula": "ScMgIrSn", "space_group": "F-43m", "property": "orbital make-up of the electronic states", "method": {"name": "r²SCAN, with Löwdin's projections of the states", "program": "our DFT code", "known_error": "In our tests on 61 crystals, our DFT code and VASP agreed within 0.05 eV on a centre and 1 point on a share nine times in ten, but another choice of orbitals often changes a share by 10 to 60% of itself, and typically moves a centre by 0.1 eV, or by 0.3 for an early metal's d and 0.7 for a metal's p."}, "notes": ["Our DFT code projects the states on free atoms' orbitals, made orthogonal by Löwdin's method, and our own script averages over energy, so counts and shares are approximate.", "A shell's centre is the mean energy of the middle 80% of its filled states, over all its element's atoms, and its marks are the means around their 10% and 90% points. Its count includes its share of the bonds, so a formally empty shell has one too.", "Energies are from the valence-band top, and states are counted down to −12 eV, or −17 for Sc 3d, Sn 5s and Sn 5p. A shell may have gaps between its marks, so its centre is a mean and needn't be a level. Weight in a distant band can pull a mark far out, and the centre too.", "The shares of the highest filled and the lowest empty state are means over any states that are degenerate with them. Those within 0.3 eV can differ, since a flatter band nearby can outweigh that state.", "The rest of the states lies in shells that aren't named, such as most elements' outer s, or in no orbital, as between the atoms. At the lowest empty state it is so large that the named shells are a poor description. Most metals' empty p shells aren't projected on, so their neighbours' counts and shares take in part of that weight.", "The d shell of Sc is wide enough to take in part of the neighbours' states, so its weight in the filled states can be too high.", "These states are calculated without spin–orbit coupling, which would split Ir 5d and Sn 5p.", "The remaining notes are on the crystal's structure and ground state.", "In an intermetallic compound, boride, carbide or silicide of a transition metal, the gap in r²SCAN can be too wide as well as too narrow."], "structure": {"cell": {"a": 6.562}, "sites": [["Sc", "4a", 0, 0, 0], ["Mg", "4c", 0.25, 0.25, 0.25], ["Ir", "4d", 0.75, 0.75, 0.75], ["Sn", "4b", 0.5, 0.5, 0.5]], "relaxed_in": "r²SCAN", "starting_structure": "a calculated one from the Open Quantum Materials Database"}, "values": {"filled_shells": {"Sc 3d": {"electrons_per_atom": 2.2, "centre_eV": -1.98, "lower_mark_eV": -5.3, "upper_mark_eV": -0.3}, "Ir 5d": {"electrons_per_atom": 8.2, "centre_eV": -2.64, "lower_mark_eV": -4.3, "upper_mark_eV": -1.2}, "Sn 5s": {"electrons_per_atom": 1.4, "centre_eV": -8.63, "lower_mark_eV": -9.7, "upper_mark_eV": -4.4}, "Sn 5p": {"electrons_per_atom": 3.5, "centre_eV": -3.67, "lower_mark_eV": -5.8, "upper_mark_eV": -0.8}}, "shares_within_0.3_eV_of_the_valence_band_top_percent": {"Sc 3d": 61, "Sn 5p": 14, "Ir 5d": 10, "Sn 5s": 1, "the rest": 14}, "shares_within_0.3_eV_of_the_conduction_band_bottom_percent": {"Ir 5d": 38, "Sc 3d": 27, "Sn 5p": 7, "Sn 5s": 5, "the rest": 24}, "shares_of_the_highest_filled_state_percent": {"Sc 3d": 73, "Sn 5p": 10, "Ir 5d": 3, "the rest": 14}, "shares_of_the_lowest_empty_state_percent": {"Sn 5s": 22, "Sc 3d": 19, "Ir 5d": 2, "the rest": 57}}, "ground_state": {"method": "r²SCAN", "program": "our DFT code", "energy_above_hull_meV_per_atom": 102, "magnetic_order": "none"}, "run_times": {"this_property": ["Our DFT code, r²SCAN single point with density of states (4 atoms, 8×8×8 k-mesh, 15×15×15 k-mesh for the density of states): 16 s on 4 vCPUs (AMD EPYC)."]}}